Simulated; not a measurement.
{"guest": "F", "face": "Cu(111)", "about": "F on the face and between the atoms under it. That bears on whether it gathers at the face of a growing film of Cu, or is buried in it.", "coverage": "5 F atoms in the cell, or 9.9 on each nm². One goes under the face while the others stay on their sites.", "method": "Plane-wave PAW DFT in VASP 6.6.1, with its usual datasets at 450 eV. rev-vdW-DF2 made the structures, from the proposals of the learned potential PET-MAD. RPBE, BEEF-vdW and r²SCAN+rVV10 are single points on those, with all lengths scaled to each one's own lattice. The face is an ideal one, in a small cell with no other defect, and energies are electronic unless they say otherwise. The slab is Cu54, 10.4 Å thick with its lowest 18 atoms held, in a cell of 0.51 nm² by 23.9 Å. Its k-mesh is 3×3 for structures and 7×7 for energies, which are extrapolated from a Gaussian smearing of 0.2 eV, and have a dipole correction. The slab's runs have no spin, and each state was tested for a magnet from one start in rev-vdW-DF2. Against rev-vdW-DF2's, lengths are +2.0% in RPBE, +1.6% in BEEF-vdW, -1.0% in r²SCAN+rVV10. A depth is measured from the surface that a ball of radius 4 Å traces as it rolls over the film's nuclei. An atom is on the face where that is negative, shallow down to 2.15 Å, and deep from there to 4.3 Å.", "search": "PET-MAD relaxed 64 layers on the lone atom's sites, and DFT 3 of them. The layer is the lowest whose atoms all stay apart and on the face. The atom that goes under is PET-MAD's most weakly bound, among those whose removal moves no other by over 0.9 Å, if there are any. PET-MAD relaxed 480 starts of that atom, on the face and under it, and found 44 minima that leave the other atoms on their sites. DFT relaxed the lowest few of each zone, and also started in up to three shallow holes where PET-MAD has no minimum. A zone's state is the lowest that ended there. Any structure in which whole planes of the film had slid was set aside, even if lower, since these values are for the unfaulted film. PET-MAD then tried 96 bands between near minima, and 48 pushes of the atom. A top is the highest saddle that DFT converged on the lowest route that was found between two states, and was followed down on both sides. A route may begin at any site on the face whose depth is less than −0.8 Å, since moves along the face are taken to be easier. A lower state or route may exist, and a hop this near the face needn't have the bulk's barrier. Last, as a test, each buried state with a film atom over 0.6 Å off its clean site was shaken at random, by about 0.08 Å an atom, and relaxed again. One such shake can miss an unstable state.", "known_errors": ["Our check against measurements, mostly quoted ones, had only lone atoms in pure metals, with no halogen and only two on a lattice site. It added the interstitials' zero-point energies. For the deepest H's energy against the enthalpy of solution in the bulk, in 14 cases (H), rev-vdW-DF2 was off by a mean 0.11 eV (24% of their mean size), and by 21% in the changes between them, which met our mark. The first figure is 42% in RPBE, 52% in BEEF-vdW and 23% in r²SCAN+rVV10. For the face's state against the deepest, beside the enthalpy of segregation, in 15 cases (C, S, Si and H), rev-vdW-DF2 was off by a mean 0.29 eV (23% of their mean size), and by 56% in the changes between them, which missed our mark. The first figure is 25% in RPBE, 25% in BEEF-vdW and 30% in r²SCAN+rVV10. Those on a lattice site were off by 0.70 eV (50%) and 0.75 eV (79%), against measurements that we had marked beforehand as weak.", "For the barriers against measured ones, most of which are of diffusion in the bulk and were set beside the inner hop's, in 15 cases (C, H, N and O), rev-vdW-DF2 was off by a mean 0.24 eV (18% of their mean size), and by 34% in the changes between them, which missed our mark. The first figure is 17% in RPBE, 19% in BEEF-vdW and 19% in r²SCAN+rVV10.", "In random samples, the differences between a case's states and tops moved by a mean 0.01 eV (1% of their mean size) and at most 0.10 eV, in 174 cases, with two more k-points each way in rev-vdW-DF2. Lone atoms' formation energies then moved by a mean 0.01 eV (1% of their mean size) and at most 0.14 eV, in 171 cases. The Bader charges' grid wasn't tested.", "Our DFT code, a second code with its own datasets, differed on the energies between states and tops by a mean 0.02 eV (1% of their mean size) and at most 0.14 eV, in 122 cases, and in r²SCAN+rVV10 by a mean 0.02 eV (1% of their mean size) and at most 0.15 eV, in 122 cases. It didn't repeat the formation energies.", "On lattice sites, a larger slab moved those differences in rev-vdW-DF2 by a mean 0.11 eV (13% of their mean size) and at most 0.53 eV, in 18 cases, and the formation energies by a mean 0.09 eV (5% of their mean size) and at most 0.59 eV, in 20 cases.", "Between the atoms, a larger slab moved those differences in rev-vdW-DF2 by a mean 0.08 eV (4% of their mean size) and at most 0.37 eV, in 9 cases, and the formation energies by a mean 0.05 eV (4% of their mean size) and at most 0.20 eV, in 9 cases.", "With three times the starts, on the same potential, 1 of 119 states and 1 of 15 tops were new or over 0.05 eV lower."], "states": {"on the face": {"mean_formation_energy_eV": {"from": "HF less ½ H2, in the gas", "rev-vdW-DF2": -0.1, "RPBE": 0.17, "BEEF-vdW": -0.06, "r²SCAN+rVV10": -0.32, "range": "0.49 eV, 302% of their mean size", "signs": "differ"}, "in_rev-vdW-DF2": {"depth_Å": -1.66, "height_over_the_clean_face's_outermost_atoms_Å": 1.43, "nearest_neighbours_Å": {"Cu": [2.0, 2.06, 2.08]}, "nearest_other_guest_Å": 2.72, "bader_charge_e": -0.63, "largest_move_of_a_film_atom_Å": 0.09, "strain_energy_of_the_film_without_its_guests_on_the_structures_mesh_eV": 0.15, "wavenumbers_cm-1": "161 238 351", "it_and_its_neighbours_Å": "F 0.00 0.00 1.43; Cu -0.04 -1.41 0.01; Cu 1.30 0.82 0.06; Cu -1.30 0.89 0.06; F 1.36 2.36 1.43; F -2.74 0.31 1.42; F 3.55 -2.05 1.42; F 0.24 -2.98 1.46"}}, "shallow": "No minimum was found that leaves the other atoms on their sites. DFT's starts there ended 5 with one of the film's atoms moved by over 1.5 Å. The lowest structure at that depth, with one of the film's atoms moved by over 1.5 Å, lies +0.72 eV from the state on the face, in rev-vdW-DF2 on the structures' mesh.", "deep": {"energy_over_that_on_the_face_eV": {"rev-vdW-DF2": 2.19, "RPBE": 2.07, "BEEF-vdW": 1.88, "r²SCAN+rVV10": 2.44, "range": "0.56 eV, 26% of their mean size", "signs": "agree"}, "in_rev-vdW-DF2": {"depth_Å": 2.56, "height_over_the_clean_face's_outermost_atoms_Å": -2.39, "nearest_neighbours_Å": {"Cu": [2.0, 2.08, 2.1, 2.14]}, "nearest_other_guest_Å": 4.23, "bader_charge_e": -0.74, "largest_move_of_a_film_atom_Å": 1.3, "strain_energy_of_the_film_without_its_guests_on_the_structures_mesh_eV": 2.24, "wavenumbers_cm-1": "173 204 336", "it_and_its_neighbours_Å": "F 0.00 0.00 -2.39; Cu 0.05 1.34 -0.90; Cu 0.05 -0.76 -4.32; Cu -1.33 -1.53 -1.84; Cu 1.40 -1.54 -1.88; F 0.12 -1.09 1.69; F -0.01 4.20 1.77; F -1.57 1.45 1.82; F 3.02 0.82 1.57"}}}, "barriers": {"from the face to the deep state": "Unknown, which doesn't show that it's high. The search with the potential found no route."}, "doubts": ["Some of these results are doubtful; see the notes after them."], "notes_on_the_results": {"doubts": ["The deep state has one of the film's atoms 1.2 Å off its site, so its energy includes that rearrangement.", "The deep state isn't the lowest that was found. A structure with one of the film's atoms moved by over 1.5 Å lies 0.41 eV lower, in rev-vdW-DF2 on the structures' mesh, and such structures weren't sought for themselves."]}, "run_times": ["rev-vdW-DF2 single points on a crystal at several volumes in VASP (1 atoms): 406 s on 16 vCPUs (AMD EPYC).", "RPBE single points on a crystal at several volumes in VASP (1 atoms): 24 s on 16 vCPUs (AMD EPYC).", "BEEF-vdW single points on a crystal at several volumes in VASP (1 atoms): 333 s on 16 vCPUs (AMD EPYC).", "r²SCAN+rVV10 single points on a crystal at several volumes in VASP (1 atoms): 81 s on 16 vCPUs (AMD EPYC).", "a search with the learned potential PET-MAD, 7 runs (54 to 59 atoms): 21 to 11,170 s each on 16 vCPUs (AMD EPYC, Intel Xeon).", "rev-vdW-DF2 relaxation of a slab in VASP, with the learned potential PET-MAD choosing the steps, 20 runs (54 to 59 atoms): 318 to 4,056 s each on 16 vCPUs (AMD EPYC, Intel Xeon).", "rev-vdW-DF2 single point on a slab in VASP, with Bader's charges by critic2, 6 runs (54 to 59 atoms): 702 to 1,566 s each on 16 vCPUs (AMD EPYC).", "RPBE, BEEF-vdW and r²SCAN+rVV10 single points on a slab in VASP, 3 runs (54 to 59 atoms): 6,125 to 11,972 s each on 16 vCPUs (AMD EPYC).", "rev-vdW-DF2 test for spin in VASP (54 atoms): 940 s on 16 vCPUs (AMD EPYC).", "rev-vdW-DF2 test for spin, force constants of a guest, and single point without it in VASP, 3 runs (59 atoms): 1,808 to 2,587 s each on 16 vCPUs (AMD EPYC, Intel Xeon).", "rev-vdW-DF2 relaxation of a molecule, and its single points in four functionals, in VASP, 2 runs (2 atoms): 132 to 278 s each on 16 vCPUs (AMD EPYC, Intel Xeon)."]}